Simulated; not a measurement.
{"formula": "Ba2GeSe4", "space_group": "P2_1/m", "property": "surface energy and band edges", "of": {"face": "(0 0 1)", "termination": "Ba, with Se at 0.48 Å beneath it as cut"}, "method": {"name": "r²SCAN+rVV10 on a slab, with HSE06 for the band edges that are marked so", "program": "dft", "known_error": "In our tests on ten faces, ionisation energies were on average 0.4 eV off in HSE06 and 0.8 in r²SCAN, and up to 1.1 and 1.7 too low (MgO), and seven faces' affinities 0.3 and 0.4 eV off on average, and up to 0.9 and 1.2; the surface energy is untested."}, "notes": ["The band edges are the crystal's own, and leave out the face's states in the gap.", "The cut breaks 12.1 Ba–Se (3.28 to 3.36 Å) bonds per nm², for the two new faces together.", "The slab is bare and stoichiometric. A learned potential (PET-OMat) chose its cut and starting positions, from which r²SCAN+rVV10 relaxed it, with its middle held. A reconstruction may have been missed.", "The remaining notes are on the crystal's structure and ground state.", "The gap in r²SCAN+rVV10 is typically 20 to 30% too narrow, by our tests."], "values": {"surface_energy_J_per_m2": 0.47, "ionisation_energy_eV": 4.21, "electron_affinity_eV": 2.4, "ionisation_energy_hse06_eV": 4.47, "electron_affinity_hse06_eV": 2.12, "gap_at_face_eV": 1.66, "filled_surface_states_above_valence_top_eV": 0.15, "tensile_surface_stress_averaged_over_directions_N_per_m": 0.3, "outer_atoms_move_out_from_slab_middle_A": {"Ba": -0.39}}, "structure": {"cell": {"a": 7.001, "b": 7.081, "c": 9.173, "beta": 109.15}, "sites": [["Ba", "2e", 0.2135, 0.25, 0.0463], ["Ba", "2e", 0.2852, 0.25, 0.577], ["Ge", "2e", 0.7934, 0.25, 0.2111], ["Se", "2e", 0.5866, 0.25, 0.3681], ["Se", "2e", 0.6311, 0.25, 0.9409], ["Se", "4f", 0.0114, 0.5097, 0.2735]], "relaxed_in": "r²SCAN+rVV10", "starting_structure": "a measured one from the Crystallography Open Database", "slab": {"atoms": 42, "thickness_A": 26.0, "surface_cell": {"a": 7.08, "b": 7.0, "gamma": 90.0}}}, "ground_state": {"method": "r²SCAN+rVV10", "program": "dft", "energy_above_hull_meV_per_atom": 0, "magnetic_order": "none"}, "run_times": {"this_property": ["The learned potential PET-OMat, first guess at the structure, which DFT may not use (14 atoms): 14 s on 4 vCPUs (AMD EPYC).", "The learned potential PET-OMat, screening and relaxations of candidate slabs, 3 runs (at most 128 atoms): from 39 s (1 face) to 3.6 min (14 faces) on 16 vCPUs, summing to 4.9 min.", "r²SCAN+rVV10 relaxation in a fixed cell, 6 runs (cell with vacuum): from 21 s (28 atoms, 9 k-points, 5 steps) to 34 s (42 atoms, 6 k-points, 6 steps) on 16 vCPUs (AMD EPYC), summing to 2.7 min.", "r²SCAN+rVV10 single point, 7 runs (cell with vacuum): from 13 s (28 atoms, 4 k-points) to 24 s (42 atoms, 9 k-points) on 16 vCPUs (AMD EPYC), summing to 2.0 min.", "r²SCAN+rVV10 single point, 5 runs: from 11 s (14 atoms, 3×3×3 k-mesh) to 29 s (28 atoms, 4 k-points, cell with vacuum) on 4 vCPUs (AMD EPYC), summing to 91 s.", "r²SCAN+rVV10 single point with band energies, 3 runs (42 atoms, 9 k-points, cell with vacuum): from 50 s (bands at 16 k-points) to 54 s (bands at 17 k-points) on 16 vCPUs (AMD EPYC), summing to 2.6 min.", "r²SCAN+rVV10 single point with band energies, 2 runs (14 atoms, bands at 1 k-point): 12 s (3×3×3 k-mesh) and 15 s (24 k-points) on 4 vCPUs (AMD EPYC).", "HSE06 single point (14 atoms, 24 k-points): 19 s on 16 vCPUs (AMD EPYC).", "HSE06 single point, 3 runs (28 atoms, 4 k-points, cell with vacuum): 41 to 53 s each on 16 vCPUs (AMD EPYC), summing to 2.3 min.", "Together these used 4.1 vCPU-hours.", "These runs were for 3 cuts of its faces together."]}}